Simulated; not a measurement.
{"formula": "Cd2P2O7", "space_group": "P-1", "property": "effective masses", "method": {"name": "r²SCAN without spin–orbit coupling or phonons, as the bare bands' conductivity masses, averaged over each edge's carriers at 300 K", "program": "The DFT code and BoltzTraP2 26.3.1", "known_error": "We have no test on bands as narrow as its holes', whose masses depend strongly on the functional, and whose real carriers often hop as small polarons, while in our tests the electrons' masses of 12 semiconductors were 8% off HSE06's."}, "notes": ["A carrier's mass is the harmonic mean over directions.", "The distance to the next band is the least at one k-point, among the states within 0.1 eV of the edge.", "Coordinates of k are in the reciprocal axes of the conventional cell.", "The remaining notes are on the crystal's structure and ground state.", "The gap in r²SCAN is typically 20 to 30% too narrow, by our tests."], "values": {"electron_mass_mₑ": 0.44, "electron_masses_by_direction_mₑ": {"at 19° from the normal to the ab plane": 0.47, "across that direction": 0.43}, "electron_density_of_states_mass_mₑ": 0.44, "effective_density_of_conduction_states_at_300_K_per_cm3": 7.2e+18, "conduction_bottom_at": "Γ", "distance_to_the_next_conduction_band_eV": 2.17, "hole_mass_mₑ": 3.1, "hole_masses_by_direction_mₑ": {"at 6° from [110]": 1.7, "at 6° from [1−10]": 3.1, "at 3° from the normal to the ab plane": 14}, "hole_density_of_states_mass_mₑ": 4.0, "effective_density_of_valence_states_at_300_K_per_cm3": 2e+20, "valence_top_at": "zone-boundary point k = (0.5, 0.5, 0)", "distance_to_the_next_valence_band_eV": 0.05}, "structure": {"cell": {"a": 6.623, "b": 6.655, "c": 6.799, "alpha": 84.23, "beta": 64.85, "gamma": 82.2}, "sites": [["Cd", "2i", 0.1182, 0.1616, 0.2511], ["Cd", "2i", 0.2746, 0.3606, 0.6613], ["P", "2i", 0.2369, 0.6598, 0.2451], ["P", "2i", 0.3616, 0.8649, 0.8096], ["O", "2i", 0.0712, 0.8355, 0.3643], ["O", "2i", 0.1008, 0.5059, 0.2157], ["O", "2i", 0.2108, 0.7432, 0.7653], ["O", "2i", 0.2578, 0.0797, 0.8855], ["O", "2i", 0.3925, 0.568, 0.3492], ["O", "2i", 0.4006, 0.1377, 0.3676], ["O", "2i", 0.4035, 0.7476, 0.0137]], "relaxed_in": "r²SCAN", "starting_structure": "a calculated one from the Materials Project"}, "ground_state": {"method": "r²SCAN", "program": "dft", "energy_above_hull_meV_per_atom": 0, "magnetic_order": "none"}, "run_times": {"this_property": ["r²SCAN single point with band energies, 5 runs (22 atoms, 36 k-points): from 16 s (bands at 229 k-points) to 27 s (bands at 302 k-points) on 16 vCPUs (AMD EPYC), summing to 1.7 min.", "BoltzTraP2, band interpolation and Boltzmann transport (22 atoms, 5 bands, 613 irreducible k-points): 9 s on 4 vCPUs (Intel Xeon).", "Together these used 28 vCPU-minutes."]}}